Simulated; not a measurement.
{"formula": "Co2TiSi", "space_group": "Fm-3m", "property": "a structure, formation energy and energy above competing phases from up to four learned potentials", "method": {"name": "a look by learned potentials, starting from the crystal as relaxed in r²SCAN", "program": "UPET 0.3.1; MACE 0.3.16; ASE 3.30", "run_in": "the learned potential PET-OMATPES", "as_run": ["Learned potentials relaxed the crystal again, with its symmetry kept, so the structure and all values here come from their relaxations and not from DFT's. They give no moments and no gap. This is PET-OMATPES's structure."], "in_general": "Up to four learned potentials, and not DFT, relax the crystal, its elements and its likeliest competing phases: PET-MAD 1.6 and PET-OMATPES, which learned r²SCAN, and PET-OMat and MACE-MPA-0, which learned PBE. The first that suits it gives the values. None has dispersion or tells magnetic orders apart. For nine in ten dense, nonmagnetic crystals, volume was within 1% of r²SCAN's, and energy above competing phases within 25 meV per atom. ASE relaxes each structure, and our own scripts compare their energies. A gas is taken as a solid, with a fixed correction to r²SCAN's gas in the potentials that learned that functional.", "caveats": ["In our tests against r²SCAN, PET-OMATPES's formation energies were typically 0.1 eV too low for each Co (with a scatter of 0.1)."]}, "notes": ["potential | learned from | space group | volume (Å³ per atom) | formation energy (eV per atom) | height above the lowest mixture (meV per atom)", "In our tests against r²SCAN, PET-OMATPES's formation energies were typically 0.1 eV too low for each Co (with a scatter of 0.1).", "Fixed settings of the potentials' relaxations of a crystal and its competing phases, unless a run says otherwise: BFGS moves the atoms and the cell together, in steps of up to 0.15 Å, until the forces are under 0.003 eV/Å or ten energies in a row lie within 0.04 meV per atom. It stops after 300 steps, or fewer in a cell of over 20 atoms, and has then settled only if its energy moved by under 2 meV per atom in the last fifth of those steps."], "caution": "Some of these results are doubtful; see the notes after them.", "values": {"volume_in_a_learned_potential_at_its_own_relaxed_structure_in_Å³_per_atom": 11.65, "formation_energy_in_a_learned_potential_at_its_own_relaxed_structures_in_eV_per_atom": -0.703, "energy_above_competing_phases_in_a_learned_potential_at_its_own_relaxed_structures_in_meV_per_atom": -114}, "structure": {"cell": {"a": 5.714}, "sites": [["Co", "8c", 0.25, 0.25, 0.25], ["Ti", "4a", 0, 0, 0], ["Si", "4b", 0.5, 0.5, 0.5]], "relaxed_in": "r²SCAN", "starting_structure": "a calculated one from the Materials Project"}, "notes_on_the_results": {"notes": ["Learned potentials relaxed the crystal again, with its symmetry kept, so the structure and all values here come from their relaxations and not from DFT's. They give no moments and no gap. This is PET-OMATPES's structure.", "Relaxed Co₂TiSi: space group Fm-3m, 4 atoms in the primitive cell, 11.65 Å³ per atom, 6.91 g/cm³", "{\"group\": \"Fm-3m\", \"cell\": {\"a\": 5.713}, \"sites\": [[\"Co\", \"8c\", 0.25, 0.25, 0.25], [\"Ti\", \"4a\", 0, 0, 0], [\"Si\", \"4b\", 0.5, 0.5, 0.5]]}", "Neighbours: Co has 4 Si at 2.47 Å, 4 Ti at 2.47 Å and 6 Co at 2.86 Å. Ti has 8 Co at 2.47 Å and 6 Si at 2.86 Å. Si has 8 Co at 2.47 Å and 6 Ti at 2.86 Å.", "PET-OMATPES | r²SCAN | Fm-3m | 11.65 | −0.703 | −114", "PET-OMat | PBE | Fm-3m | 11.85 | −0.678 | −16", "MACE-MPA-0 | PBE | Fm-3m | 11.61 | −0.659 | 8", "Each potential's energies are on its own scale. It relaxed the elements too, and the listed phases that were likeliest to compete: 4 compounds of other formulas. In PET-OMATPES the energy above these competing phases is −114 meV per atom, which is the height above the mixture.", "PET-MAD is left out, since it learned from calculations without spin. Given the above, the following numbers count as no result, and can be far off. PET-MAD gave a volume of 11.39 Å³ per atom, a formation energy of −0.791 eV per atom and a height of 34 meV per atom above the lowest mixture.", "In PET-OMATPES, the lowest mixture is 88% Ti₂Co₃Si₂ (structure by analogy, space group R3m) and 12% elemental Co (space group P6_3/mmc), by atoms. In PET-OMat, MACE-MPA-0 and PET-MAD, it is 72% Ti₆Co₁₆Si₇ (from the Materials Project, space group Fm-3m), 22% TiCoSi (from the Materials Project, space group Pnma) and 5% TiCo (from the Materials Project, space group Pm-3m), by atoms.", "Relaxing the crystal took 2 steps in PET-OMATPES (from PET-OMat's result), 2 steps in PET-OMat and 2 steps in MACE-MPA-0."]}, "run_times": {"this_calculation": ["The learned potentials MACE-MPA-0, PET-MAD, PET-OMat and PET-OMATPES, relaxation in each, 10 runs: from 14 s (4 atoms) to 41 s (2 atoms) on 4 vCPUs (AMD EPYC), summing to 3.9 min."]}}